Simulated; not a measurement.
{"formula": "ZnCl2", "space_group": "I-42d", "property": "large polarons", "method": {"name": "r²SCAN+rVV10, by Fröhlich's model and Feynman's solution of it, from the band masses, the Born charges and the vibrations at Γ, with the response to a field in r²SCAN", "program": "dft", "known_error": "In our tests on six simple semiconductors and halides, the electrons' coupling lay within 20% of the value that follows from measurements in five (listed by Devreese, arXiv:cond-mat/0004497) and was half of it in CuCl (whose measured phonon we took from memory), and holes, edges of d or f bands and compounds of Pb, Bi or Po weren't tested."}, "notes": ["Masses are in electron masses, at the polar phonons' energy from each band edge, and α is the Fröhlich coupling. The model leaves out short-range forces, which can trap a carrier whatever its α.", "The remaining notes are on the crystal's structure and ground state.", "The gap of a halide in r²SCAN+rVV10 is typically 25 to 35% too narrow, by our tests."], "structure": {"cell": {"a": 5.287, "c": 10.303}, "sites": [["Zn", "4a", 0, 0, 0], ["Cl", "8d", 0.2503, 0.25, 0.125]], "relaxed_in": "r²SCAN+rVV10", "starting_structure": "a calculated one from the Materials Project"}, "values": {"electron_frohlich_coupling": 2.16, "electron_polaron_binding_meV": 59, "electron_polaron_mass_m_e": 0.66, "hole_frohlich_coupling": 4.31, "hole_polaron_binding_meV": 122, "hole_polaron_mass_m_e": null, "mean_longitudinal_polar_phonon_meV": 27}, "ground_state": {"method": "r²SCAN+rVV10", "program": "dft", "energy_above_hull_meV_per_atom": 0, "magnetic_order": "none"}, "notes_on_the_results": {"notes": ["ε∞ is 3.00 and ε₀ is 5.24, and 1/ε∞ − 1/ε₀, as a mean over directions, is 0.141. The longitudinal polar modes that screen most lie between 13 and 40 meV. One mean stands for them only roughly.", "Electrons, at Γ: the conductivity mass is 0.43, and α uses ⟨√m⟩² = 0.43. Summed over the polar modes, α is 2.16, and with a mean phonon of 27 meV the length √(ħ/2mω) is 18.3 Å. The polaron is bound by 59.2 meV, and its mass is 0.66.", "Holes, at Γ: the conductivity mass is 1.8, and α uses ⟨√m⟩² = 1.7, over 3 bands. Summed over the polar modes, α is 4.31, and with a mean phonon of 27 meV the length √(ħ/2mω) is 9.1 Å. The polaron is bound by 122 meV, and its mass is 5.3. The bands' mixing, which is left out, would make the polaron heavier. By direction and band, the masses run from about 0.48 to 4.0 or more, so one mass stands for them only roughly. The band is no ellipsoid, and by a rough estimate its warping could change the polaron's mass by over a fifth. So the polaron's mass counts as no value.", "Each band within 0.12 eV of an edge is calculated out to 0.4 Å⁻¹ from it, and interpolated smoothly between the calculated directions. The conductivity mass is from the carriers' mean squared speed in those bands, by Boltzmann's weights. Their kT is set to two fifths of the phonons' energy, so that a parabolic band's current would be carried at that energy.", "For the coupling and the range of masses, a band is taken as a parabola in each direction, which understates α and the polaron's mass where it flattens further out. Where it doesn't reach the phonons' energy, the parabola is fitted where it comes nearest to that, and is rough. In the coupling, a split-off band counts by its Boltzmann factor at 300 K, or is left out if it's over 0.04 eV away and flat in some direction. A polaron's mass is the conductivity mass times the factor that Feynman's whole solution gives for the ellipsoid that best fits its band."]}, "run_times": {"this_property": ["r²SCAN+rVV10 finite-difference Γ-point phonons with their ground state (6 atoms, 75 k-points): 14 s on 16 vCPUs (AMD EPYC).", "r²SCAN DFPT permittivity and Born charges with their ground state (6 atoms, 75 k-points, further k-points of its own for the field's response): 12 s on 4 vCPUs (AMD EPYC).", "r²SCAN+rVV10 single point with band energies (6 atoms, 75 k-points, bands at 49 k-points): 10 s on 4 vCPUs (AMD EPYC).", "Together these used 5.2 vCPU-minutes."]}}